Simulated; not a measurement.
{"material": "amorphous SiO₂/largely crystalline HfO₂ with an oxide layer of 50% Mg and 50% Po, at 10.9×10¹⁴ cations/cm²", "family": "thinner and thicker dipole layers between amorphous silica and largely crystalline hafnia", "design": {"dopant": "Mg", "codopant": "Po", "share": 50, "cations": 12}, "added_cations_1e14_per_cm2": {"Mg": 5.44, "Po": 5.44}, "method": "Learned potentials made this structure. NEP89 quenched the two films, and PET-MAD relaxed them, and then, with every mass set to 25 u, melted the middle of the stack at 5000 K, held it at 3200 K for 4.5 ps, cooled it to 1400 K in 9 ps and then to 100 K, and relaxed it. r²SCAN at 500 eV (PAW, Γ point, dipole correction) then relaxed it for up to 12 steps, towards 0.12 eV/Å. Atoms tagged 0 stayed where the potentials put them, and those tagged 2 moved as one body. The undoped stacks' and crystalline oxides' values were calculated beforehand in the DFT code, with the same PAW files. A threshold shift is the vacuum step of a blank, which is the same stack with a layer of HfO₂, less this stack's. The blank's layer has as many cations as this one. What HSE06 adds to the blank is taken from a blank with eight. No cell was tested for whether bonds still join the silica to the hafnia.", "check_against_measurements": "At this dose the method failed its check. With La, Al and Y, mean shifts from the blank were 0.37 V off, where predicting no shift gives 0.29, though the three came out in the measured order. From the stack with no layer, which wasn't the check's zero, they were 0.20 V off. The measured values were interpolated or scaled from other doses, and the other elements and quantities are unchecked at this one. Measured with Mg alone, in other stacks: −0.2 V (Ritzenthaler et al., ICICDT 2015) and −0.5 V (Sato et al., VLSI Symposium 2008), both at unknown doses. No measured shift was compared for Po.", "limits": "There is no silicon channel, gate metal or fixed charge, and the layer was put at the interface by hand. The potentials have no explicit long-range electrostatics. PET-MAD's energies favour large dipoles more than r²SCAN's do, so it probably exaggerates differences between layers. The slab's free faces can set its gap. The melt's height is fixed by an assumed volume for each oxide, which the added thickness mostly repeats.", "note": "This is one small glass. Its step scatters from glass to glass by 0.6 to 1.2 V, depending on the layer, so only the mean of many is a prediction. A state's shares are as the DFT code divides it among the atoms, and another division would give other shares.", "zero_of_the_shifts": "The blank only adds HfO₂ to HfO₂, which should shift nothing, yet its vacuum step lies 0.41 ± 0.05 V from that of the stack with no layer, for an unknown cause. So the zero of these shifts is unsure by about that much, and those from the blank were mostly more negative than the measured ones.", "threshold_shift_of_all_cells_V": {"mean": -0.661, "standard_error": 0.072, "cells": 127, "mean_from_the_stack_with_no_layer": -0.252}, "r2SCAN": {"vacuum_step_hafnia_less_silica_eV": -1.094, "slab_gap_eV": 4.022, "highest_filled_state_shares": {"O": 0.95, "Si": 0.0, "Hf": 0.04, "Po": 0.0, "Mg": 0.0}, "lowest_empty_state_shares": {"O": 0.49, "Si": 0.03, "Hf": 0.05, "Po": 0.42, "Mg": 0.01}, "threshold_shift_V": -0.259, "largest_force_left_eV_per_angstrom": 0.072, "dopants": {"Mg": {"effective_coordination_number": 4.45, "oxygen_bond_angstrom": 2.028, "share_of_its_oxygens_on_Si": 0.32, "share_of_its_oxygens_on_Hf": 0.68}, "Po": {"effective_coordination_number": 4.29, "oxygen_bond_angstrom": 2.134, "share_of_its_oxygens_on_Si": 0.64, "share_of_its_oxygens_on_Hf": 0.43}}, "Si_O_Si_bridges": 38, "oxygens_on_one_Si": 21, "O_O_bonds": 0}, "structure_from_the_learned_potentials": {"cell_angstrom": [10.5, 10.5, 30.0], "elements": "O O O O Si Si O Si Si Si Si O O Si O O O O Si O O O Si O O O Si Si O Si Si Si Si O O O O Si O O O Si O Si O O O O Si O O O O O O Si Si O Si O O O O O Si O O O O Si O O Hf O O O O O O O O O O O O O O Hf O Hf O Hf O O Hf O O O O O Hf Hf O Hf O O O O O Hf O Hf Hf Hf O Hf O Hf O Hf O O O O O O Hf Hf Hf O Hf O O O Hf Hf Hf O O O O Hf Hf O O Po O Mg O O Mg Po O O Po O O Mg O O Po O O Mg Po O O Po O O Mg O O Mg", "tags": "111001101011111101001001001001000101011101111011100000110100111010100101112111121122211222112212121121212222222112221212121211122212112121121112111111111111111111111111111111", "positions_angstrom": [[1.444, 3.149, 10.729], [3.571, 7.549, 18.787], [3.366, 2.109, 16.371], [1.158, 9.436, 7.334], [10.282, 9.322, 8.141], [4.276, 7.19, 17.364], [3.928, 9.379, 14.463], [3.871, 9.848, 6.649], [3.139, 1.96, 14.739], [7.702, 5.45, 6.6], [3.662, 0.255, 9.526], [3.233, 5.792, 13.089], [1.587, 5.778, 11.047], [7.614, 6.461, 12.038], [2.53, 9.619, 16.779], [9.472, 3.173, 12.743], [6.388, 6.367, 6.401], [2.535, 8.095, 12.138], [8.786, 3.986, 8.993], [4.925, 8.612, 6.479], [10.266, 4.564, 9.351], [4.45, 1.598, 8.97], [5.206, 7.167, 7.162], [8.722, 1.36, 10.691], [5.641, 7.363, 8.727], [8.546, 9.056, 5.561], [3.901, 4.41, 13.54], [4.771, 2.083, 7.457], [7.656, 3.997, 5.866], [1.259, 4.577, 9.973], [1.164, 9.407, 5.723], [3.706, 4.853, 8.057], [9.131, 0.048, 5.964], [4.901, 4.873, 9.169], [3.899, 6.18, 7.121], [8.071, 3.694, 10.419], [9.299, 10.493, 7.593], [8.396, 2.659, 11.631], [7.515, 5.446, 13.365], [4.203, 6.729, 10.839], [9.624, 7.906, 7.68], [1.756, 1.597, 11.189], [0.225, 6.264, 16.999], [9.649, 0.066, 10.99], [4.41, 10.142, 10.802], [0.422, 7.996, 5.314], [2.172, 0.804, 9.842], [6.742, 5.96, 10.768], [5.426, 6.236, 9.898], [3.931, 3.467, 7.225], [6.352, 2.299, 7.325], [4.395, 0.877, 6.414], [0.125, 0.099, 5.257], [2.744, 9.601, 5.464], [6.341, 10.247, 13.134], [2.487, 9.719, 15.172], [9.46, 7.758, 6.044], [6.917, 7.88, 12.367], [7.792, 2.586, 6.671], [8.871, 6.288, 5.824], [7.204, 2.446, 12.753], [0.186, 4.189, 18.63], [9.224, 6.506, 11.865], [8.246, 1.367, 5.681], [7.606, 9.116, 13.241], [8.867, 2.793, 7.882], [0.458, 0.736, 11.722], [2.251, 5.004, 8.756], [7.91, 5.144, 8.206], [2.849, 6.584, 11.726], [3.472, 9.816, 8.236], [10.196, 9.617, 9.755], [9.058, 0.612, 17.117], [5.403, 2.705, 20.757], [1.387, 9.522, 24.74], [5.464, 6.011, 17.558], [9.235, 2.587, 16.68], [5.132, 8.413, 16.811], [5.494, 5.592, 20.234], [6.63, 6.024, 24.743], [0.888, 7.994, 19.082], [2.75, 0.774, 19.131], [1.702, 7.772, 22.923], [9.445, 9.527, 24.69], [9.441, 6.031, 24.698], [1.33, 8.666, 14.699], [7.522, 9.658, 17.239], [5.482, 0.774, 24.312], [4.232, 4.281, 22.73], [8.074, 6.028, 23.221], [3.509, 9.431, 21.054], [4.103, 0.836, 20.564], [4.232, 0.774, 22.725], [6.957, 4.276, 22.927], [7.145, 6.285, 19.22], [6.956, 0.776, 22.927], [5.751, 2.786, 17.874], [4.188, 6.034, 24.688], [8.202, 5.988, 21.019], [6.833, 8.539, 14.765], [5.486, 4.276, 24.315], [1.387, 9.909, 18.412], [6.956, 7.776, 22.93], [6.832, 2.302, 19.481], [1.705, 0.774, 22.923], [9.484, 0.776, 22.737], [9.444, 2.526, 24.692], [6.63, 9.526, 24.743], [1.702, 4.278, 22.918], [2.82, 9.524, 23.207], [4.189, 9.527, 24.68], [9.694, 0.889, 20.565], [4.384, 7.605, 20.615], [0.239, 0.774, 24.318], [9.483, 4.278, 22.738], [5.481, 7.775, 24.316], [0.207, 2.619, 20.746], [0.24, 4.275, 24.319], [0.181, 6.022, 20.468], [0.237, 7.773, 24.321], [3.06, 6.018, 21.09], [1.386, 6.021, 24.741], [8.392, 9.569, 21.083], [1.386, 2.528, 24.734], [8.093, 0.91, 15.265], [2.919, 2.531, 21.123], [9.324, 4.581, 17.048], [2.822, 6.026, 23.21], [8.072, 9.526, 23.219], [4.189, 2.526, 24.679], [9.515, 4.258, 20.526], [6.63, 2.525, 24.739], [8.616, 7.812, 19.05], [9.682, 4.393, 15.075], [8.074, 2.525, 23.218], [9.839, 8.035, 20.61], [2.821, 2.527, 23.205], [2.076, 0.744, 14.692], [8.192, 2.555, 21.07], [9.484, 7.773, 22.737], [0.229, 1.082, 18.555], [4.1, 4.24, 20.676], [8.394, 2.81, 14.681], [4.231, 7.774, 22.727], [3.134, 3.839, 18.852], [5.914, 9.995, 15.73], [5.826, 0.482, 19.637], [9.816, 5.073, 13.232], [2.74, 3.459, 14.216], [8.045, 6.257, 17.046], [7.199, 9.559, 19.342], [6.604, 5.931, 15.282], [4.89, 4.757, 14.788], [0.567, 6.401, 13.826], [1.433, 6.044, 18.74], [8.284, 0.892, 19.023], [10.274, 9.548, 17.075], [1.596, 2.46, 19.316], [4.689, 1.661, 14.206], [0.409, 9.797, 20.513], [5.169, 1.696, 12.195], [7.207, 4.042, 15.784], [8.058, 4.257, 18.963], [9.018, 8.034, 17.088], [0.17, 8.147, 12.921], [4.68, 3.748, 12.299], [6.134, 7.989, 19.804], [4.26, 3.829, 17.077], [2.944, 1.551, 12.271], [9.008, 8.509, 14.099], [1.482, 6.803, 15.482], [3.092, 6.493, 16.51], [8.752, 9.683, 12.003], [4.299, 9.08, 12.47]]}, "structure_after_r2SCAN": {"cell_angstrom": [10.5, 10.5, 30.0], "elements": "O O O O Si Si O Si Si Si Si O O Si O O O O Si O O O Si O O O Si Si O Si Si Si Si O O O O Si O O O Si O Si O O O O Si O O O O O O Si Si O Si O O O O O Si O O O O Si O O Hf O O O O O O O O O O O O O O Hf O Hf O Hf O O Hf O O O O O Hf Hf O Hf O O O O O Hf O Hf Hf Hf O Hf O Hf O Hf O O O O O O Hf Hf Hf O Hf O O O Hf Hf Hf O O O O Hf Hf O O Po O Mg O O Mg Po O O Po O O Mg O O Po O O Mg Po O O Po O O Mg O O Mg", "tags": "111001101011111101001001001001000101011101111011100000110100111010100101112111121122211222112212121121212222222112221212121211122212112121121112111111111111111111111111111111", "positions_angstrom": [[1.458, 3.125, 10.694], [3.304, 7.594, 18.533], [3.151, 2.197, 16.154], [1.158, 9.436, 7.334], [10.282, 9.322, 8.141], [4.064, 7.247, 17.135], [3.763, 9.451, 14.331], [3.871, 9.848, 6.649], [2.974, 1.979, 14.525], [7.702, 5.45, 6.6], [3.647, 0.266, 9.506], [3.285, 5.861, 13.035], [1.557, 5.735, 11.045], [7.588, 6.547, 11.942], [2.362, 9.69, 16.655], [9.436, 3.225, 12.638], [6.388, 6.367, 6.401], [2.403, 8.106, 12.026], [8.786, 3.986, 8.993], [4.925, 8.612, 6.479], [10.261, 4.539, 9.363], [4.45, 1.598, 8.97], [5.206, 7.167, 7.162], [8.699, 1.414, 10.607], [5.641, 7.363, 8.727], [8.546, 9.056, 5.561], [3.826, 4.394, 13.405], [4.771, 2.083, 7.457], [7.656, 3.997, 5.866], [1.259, 4.554, 9.956], [1.164, 9.407, 5.723], [3.706, 4.853, 8.057], [9.131, 0.048, 5.964], [4.887, 4.873, 9.171], [3.899, 6.18, 7.121], [8.0, 3.731, 10.377], [9.299, 10.493, 7.593], [8.344, 2.692, 11.562], [7.528, 5.608, 13.314], [4.136, 6.779, 10.775], [9.624, 7.906, 7.68], [1.719, 1.578, 11.156], [-0.02, 6.447, 16.877], [9.592, 0.107, 10.944], [4.4, 10.174, 10.788], [0.422, 7.996, 5.314], [2.145, 0.78, 9.818], [6.674, 5.939, 10.765], [5.382, 6.247, 9.887], [3.931, 3.467, 7.225], [6.352, 2.299, 7.325], [4.395, 0.877, 6.414], [0.125, 0.099, 5.257], [2.744, 9.601, 5.464], [6.276, 10.303, 13.125], [2.321, 9.78, 15.052], [9.46, 7.758, 6.044], [6.883, 7.975, 12.19], [7.792, 2.586, 6.671], [8.871, 6.288, 5.824], [7.141, 2.499, 12.665], [-0.066, 4.329, 18.481], [9.187, 6.586, 11.708], [8.246, 1.367, 5.681], [7.537, 9.152, 13.158], [8.867, 2.793, 7.882], [0.407, 0.749, 11.689], [2.251, 5.004, 8.756], [7.91, 5.144, 8.206], [2.794, 6.598, 11.676], [3.472, 9.816, 8.236], [10.166, 9.611, 9.758], [8.899, 0.705, 16.934], [5.098, 2.853, 20.451], [1.038, 9.669, 24.493], [5.239, 6.057, 17.356], [9.064, 2.697, 16.575], [4.959, 8.468, 16.631], [5.191, 5.772, 20.055], [6.28, 6.17, 24.496], [0.678, 8.13, 18.982], [2.501, 0.972, 18.881], [1.352, 7.918, 22.676], [9.096, 9.674, 24.443], [9.092, 6.178, 24.45], [1.174, 8.731, 14.568], [7.35, 9.763, 17.011], [5.133, 0.921, 24.064], [3.883, 4.428, 22.483], [7.725, 6.174, 22.974], [3.204, 9.572, 20.748], [3.83, 0.992, 20.316], [3.883, 0.921, 22.478], [6.608, 4.423, 22.68], [6.849, 6.421, 19.034], [6.607, 0.922, 22.68], [5.5, 3.011, 17.584], [3.839, 6.181, 24.441], [7.865, 6.118, 20.8], [6.703, 8.491, 14.623], [5.137, 4.422, 24.067], [1.176, 10.028, 18.282], [6.607, 7.923, 22.682], [6.54, 2.443, 19.191], [1.356, 0.921, 22.676], [9.135, 0.922, 22.49], [9.094, 2.672, 24.444], [6.282, 9.673, 24.496], [1.353, 4.425, 22.67], [2.471, 9.67, 22.96], [3.84, 9.673, 24.433], [9.384, 1.032, 20.348], [4.095, 7.748, 20.374], [-0.11, 0.92, 24.071], [9.134, 4.425, 22.491], [5.132, 7.922, 24.068], [-0.112, 2.756, 20.563], [-0.109, 4.421, 24.071], [-0.13, 6.157, 20.31], [-0.112, 7.919, 24.074], [2.709, 6.168, 20.81], [1.037, 6.167, 24.494], [8.077, 9.709, 20.823], [1.037, 2.674, 24.487], [8.124, 0.964, 15.026], [2.611, 2.683, 20.88], [9.136, 4.71, 16.871], [2.473, 6.172, 22.962], [7.723, 9.672, 22.972], [3.84, 2.673, 24.432], [9.204, 4.39, 20.317], [6.281, 2.672, 24.491], [8.368, 7.894, 18.823], [9.705, 4.437, 14.955], [7.725, 2.672, 22.97], [9.55, 8.185, 20.406], [2.472, 2.674, 22.958], [1.887, 0.779, 14.527], [7.856, 2.707, 20.809], [9.135, 7.919, 22.49], [-0.015, 1.192, 18.391], [3.8, 4.384, 20.435], [8.373, 2.887, 14.562], [3.882, 7.921, 22.48], [2.828, 4.036, 18.632], [5.775, 9.989, 15.536], [5.533, 0.632, 19.339], [9.753, 5.142, 13.116], [2.582, 3.476, 13.967], [7.834, 6.416, 16.721], [6.921, 9.705, 19.085], [6.445, 6.004, 15.15], [4.811, 4.573, 14.688], [0.52, 6.456, 13.656], [1.184, 6.178, 18.67], [8.002, 1.039, 18.777], [10.122, 9.642, 16.932], [1.3, 2.624, 19.132], [4.576, 1.678, 14.12], [0.115, 9.954, 20.35], [5.134, 1.697, 12.159], [7.196, 4.172, 15.621], [7.791, 4.445, 18.716], [8.904, 8.1, 16.882], [0.084, 8.186, 12.795], [4.59, 3.736, 12.15], [5.838, 8.149, 19.549], [3.943, 3.959, 16.816], [2.905, 1.491, 12.236], [8.921, 8.516, 13.99], [1.256, 6.884, 15.385], [2.942, 6.538, 16.223], [8.662, 9.787, 11.962], [4.102, 9.109, 12.389]]}, "run_times": ["melt and quench of 2 cells with the learned potential PET-MAD, 64 runs (174 atoms): 2,159 to 5,844 s each on 4 vCPUs (AMD EPYC, Intel Xeon).", "r²SCAN relaxation, 128 runs (174 atoms): 508 to 2,954 s each on 16 vCPUs (AMD EPYC, Intel Xeon).", "HSE06 single point, 4 runs (174 atoms): 959 to 1,443 s each on 16 vCPUs (AMD EPYC)."]}